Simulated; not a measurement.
{"property": "core-level binding energies and their shifts (XPS)", "surface": "Ge(111), with one H on each top Ge atom", "species": "What this step leaves on the surface.", "step": "Ligand exchange on a hydrogen-ended face, on Ge(111), with one H on each top Ge atom: Hf(NMe₂)₄ binds at Ge–H and loses NMe₂ as HNMe₂", "equation": "Ge–H* + Hf(NMe₂)₄ → Ge–Hf(NMe₂)₃* + HNMe₂", "notation": "A star marks what is bound to the surface. NMe₂ is dimethylamido.", "molecules": ["Hf(NMe₂)₄, tetrakis(dimethylamido)hafnium (TDMAH)", "HNMe₂, dimethylamine"], "structure_from": "r²SCAN+rVV10 in our DFT code relaxed it, after a search with a learned potential. In that functional the step's energy is -0.42 eV, where a negative one is downhill. That doesn't show that the step occurs, and the product may have lower forms.", "series": ["Core levels after a step on several surfaces: Hf(NMe₂)₄ binds at X–H and loses NMe₂ as HNMe₂, changing the surface", "Core levels after a step on Ge(111), with one H on each top Ge atom: M(NMe₂)₄ binds at Ge–H and loses NMe₂ as HNMe₂, changing the central atom M", "Core levels after a step on Ge(111), with one H on each top Ge atom: HfL₄ binds at Ge–H and loses L as HL, changing the ligand L"], "slab": "The slab was cut from the bulk crystal, with 3 bilayers and an H-capped back. The lowest bilayer and its H are held. Here its cell has 54 Ge, 35 H, Hf, 6 C and 3 N in all, on 1.25 nm², which makes 0.80 of the added species per nm².", "definition": "A binding energy is the energy that takes one electron out of that atom's core shell, with the other electrons relaxed and the nuclei held, as in the main line of an X-ray photoelectron spectrum (XPS). It counts from the clean face's vacuum level, with the substrate's own lines held where they are on the clean face, as spectra are aligned in practice. A measured spectrum counts from the sample's Fermi level, and so lies several eV lower, so it's the distances between the lines here, the substrate's included, that compare with one. A shift is this line less the other, so that a positive one is a higher binding energy. Its initial-state part is the change in the depth of the shell's Kohn–Sham level without a hole, and its final-state part is the rest, which is negative where the hole is better screened. Satellites, multiplets and vibrations are left out.", "method": "Plane-wave PAW DFT in VASP 6.6.1, in r²SCAN, HSE06 and PBEsol, all on that one structure, with a cutoff of 450 eV, real-space projectors, Gaussian smearing of 0.05 eV, a shifted 2×2 mesh, and the Coulomb kernel cut off across the vacuum. The PAW files are Ge_d, H, Hf_sv_GW, C and N_GW. Each energy is the difference of two self-consistent total energies, with and without the hole (ΔSCF). The hole is spherical and has no spin, and the rest of the core is frozen. The runs have no spin. The electron leaves the slab. Our own classical correction turns the thin slab, with a hole in every cell, into a thick solid with one hole. It treats the hole as a charge in a layered dielectric (after Komsa and Pasquarello, Phys. Rev. Lett. 110, 095505, 2013), whose permittivity is the slab's own answer to a field in r²SCAN. With a hole the bands' fillings are held, with few or no empty bands, so VASP's warnings of too few bands and of their order are expected. The energy is minimised until a step gains under 3 meV, or for at most 16 steps (twice, if those still gain over 30), in PBEsol from the ground state's orbitals, and then in each other functional from the last one's. That aims at the state which grows out of the ground state, though where the hole pulls an empty level down, electrons can drift into it. Ge's 3d shell is in the valence, so a hole in its 3p shell stands in for one in 3d. HSE06 took one point of that mesh, plus r²SCAN's change from there to the whole mesh. Charges are Bader's, from critic2, and count the hole's own. They're only a rough guide to a shift, since a hole makes its atom's basin swell, and the border between two atoms of one element moves easily. So a species' gain of Bader electrons overstates what the hole draws from the slab, most of all where its atom is bonded to the surface. A bond here is a distance within about 0.4 Å of the sum of two covalent radii.", "scale": "The calculation gives only differences, so each functional is made to match one measured line of each element, which no shift depends on: Hf 4f7/2 at 14.2 eV from the Fermi level in hafnium (as given by the X-Ray Data Booklet), with HSE06 made to match r²SCAN on HfCl4 gas instead; N 1s at 405.52 eV in NH3 gas (as given by Jana and Herbert, 2023); C 1s at 290.84 eV in CH4 gas (as given by Wang and Chong, 2025); Ge 3d5/2 at 36.85 eV in GeH4 gas (our estimate from the unresolved doublet's 36.9 eV in Perry and Jolly, 1973, on a later calibration). ", "known_errors": "Our lab check was on bare and ended faces of Si, Ge, diamond and SiC, small organic molecules on Si and Ge, and bare III–V faces. r²SCAN missed 31 measured shifts between two lines of one element in one sample by 0.12 eV on average, or 25% of their mean size (HSE06 by 0.12 eV and PBEsol by 0.14 eV), and by 0.6 at most, and had the right sign in 24 of the 25 of 0.2 eV or more. It missed 6 distances between lines of unlike elements by 0.17 eV on average, or 0.06% (HSE06 by 0.16 eV and PBEsol by 0.24 eV), and by 0.3 at most. In a change of those from one species or surface to another it missed by 0.23 eV, or 25% of the changes' mean size. That met our own marks. It had no case like this one, with such a species on this sort of substrate, so these values' errors may be larger. A transition metal's own line in a compound is less sure: r²SCAN missed 6 measured shifts of Ti, Cr, Fe and Co between gases by 0.45 eV on average, or 18% (HSE06 by 0.30 eV). The scale of Hf is set in a metallic crystal, and carries over to other materials less well. On such scales r²SCAN's binding energies of gases were off from measurements by -0.1 to +0.1 eV for Sn, -1.2 to -0.3 eV for Ti, -1.1 to -0.3 eV for Cr, +0.3 to +0.4 eV for Fe and +0.2 to +0.9 eV for Co (at most 0.3%), and no other element was tested. A distance between such a line and another element's has that error too, and shifts between like compounds should be surer. On the molecules by which we chose the PAW files, r²SCAN's shifts differed on average from those of all-electron PySCF, whose whole core relaxes, by 0.04 eV for Hf (2%; 3 molecules; 0.25 eV in the final-state part alone), 0.04 eV for N (1%; 8 molecules; 0.02 eV in the final-state part alone), 0.05 eV for C (1%; 10 molecules; 0.03 eV in the final-state part alone) and 0.04 eV for Ge (1%; 5 molecules; 0.10 eV in the final-state part alone). In tests on a few insulators and semiconductors, a line moved by 0.03 eV on average and 0.16 at most with the holes twice as far apart, at the same coverage (21 holes, in PBEsol); by 0.03 eV on average and 0.10 at most with a thicker slab (9 holes, in PBEsol); by 0.01 eV on average and 0.08 at most with a finer k-mesh (15 holes, in PBEsol); by 0.03 eV on average and 0.13 at most with a cutoff of 600 eV and exact projectors (9 holes, in r²SCAN). No shift of a surface species from a free molecule was checked against measurements, and such a one also has the error of the face's vacuum level. The lines are for this coverage, and include the field of the species in the other cells. In three PBEsol tests outside metals, a quarter of the coverage moved a line by 0.14 to 0.37 eV, or 14 to 27% of the species' change to the vacuum level. A line also depends on its structure: bonds 0.02 Å shorter moved one molecule's Hf 4f by 0.22 eV.", "substrate": {"about": "Its own lines are of a hole on one atom near the clean slab's middle, which is only 4 Å under its outermost atoms, moved by their initial-state shifts to the mean of that element's atoms there.", "binding_energy_eV": {"Ge 3d5/2": {"r²SCAN": 33.76, "HSE06": 33.82, "PBEsol": 33.82}}, "electronic_permittivity_in_the_slab's_middle_in_r²SCAN": 13.2, "change_of_the_vacuum_level_from_the_clean_face's_in_r²SCAN_eV": -0.97}, "lines": [{"line": "Hf 4f7/2", "atom": "Hf1", "which_is": "Hf in C6H18HfN3, bonded to 3 N, and to Ge of the surface", "atoms_like_it_with_itself": 1, "bond_lengths_ang": {"N": [2.01, 2.01, 2.01], "surface Ge": [2.8]}, "height_over_the_clean_face's_outermost_heavy_atom_ang": 3.1, "doubt": "Its energy was slow to settle, probably as electrons drifted into a level that the hole pulls down. So every functional's value may include some or all of that transfer, and a measured line may be split, or lie higher. ", "binding_energy_eV": {"r²SCAN": 20.22, "HSE06": 20.14, "PBEsol": 19.95}, "shifts": [{"from": "free Hf(NMe2)4's Hf bonded to 4 N", "eV": {"r²SCAN": 0.02, "HSE06": -0.05, "PBEsol": 0.03}, "initial-state_part_in_r²SCAN_eV": 1.48, "final-state_part_in_r²SCAN_eV": -1.46}], "in_r²SCAN": {"bader_charge_without_and_with_the_hole_e": [2.15, 2.0], "species'_gain_of_bader_electrons_with_the_hole": 0.43, "correction_for_the_hole's_images_already_included_eV": 2.9}}, {"line": "N 1s", "atom": "N2", "which_is": "N in C6H18HfN3, bonded to 2 C and Hf", "atoms_like_it_with_itself": 3, "bond_lengths_ang": {"C": [1.44, 1.45], "Hf": [2.01]}, "height_over_the_clean_face's_outermost_heavy_atom_ang": 3.7, "binding_energy_eV": {"r²SCAN": 403.04, "HSE06": 403.03, "PBEsol": 403.19}, "shifts": [{"from": "free Hf(NMe2)4's N bonded to 2 C and Hf", "eV": {"r²SCAN": 0.08, "HSE06": 0.03, "PBEsol": 0.06}, "initial-state_part_in_r²SCAN_eV": 1.42, "final-state_part_in_r²SCAN_eV": -1.34}], "in_r²SCAN": {"bader_charge_without_and_with_the_hole_e": [-1.3, -1.2], "species'_gain_of_bader_electrons_with_the_hole": 0.21, "correction_for_the_hole's_images_already_included_eV": 2.97}}, {"line": "C 1s", "atom": "C3", "which_is": "C in C6H18HfN3, bonded to 3 H and N", "atoms_like_it_with_itself": 6, "bond_lengths_ang": {"H": [1.09, 1.1, 1.1], "N": [1.44]}, "height_over_the_clean_face's_outermost_heavy_atom_ang": 4.3, "binding_energy_eV": {"r²SCAN": 290.79, "HSE06": 290.78, "PBEsol": 290.74}, "shifts": [{"from": "free Hf(NMe2)4's C bonded to 3 H and N (the mean of 8 such atoms, at 290.92 eV in r²SCAN, which lie from 290.85 to 290.98)", "eV": {"r²SCAN": -0.12, "HSE06": -0.16, "PBEsol": -0.15}, "initial-state_part_in_r²SCAN_eV": 1.0, "final-state_part_in_r²SCAN_eV": -1.12}], "in_r²SCAN": {"bader_charge_without_and_with_the_hole_e": [0.36, -0.73], "species'_gain_of_bader_electrons_with_the_hole": 0.16, "range_of_the_like_atoms'_initial-state_shifts_from_this_one_eV": [0.0, 0.15], "correction_for_the_hole's_images_already_included_eV": 3.11}}, {"line": "Ge 3d5/2", "atom": "Ge4", "which_is": "surface Ge bonded to 3 Ge, and to Hf of the species", "atoms_like_it_with_itself": 1, "bond_lengths_ang": {"Ge": [2.46, 2.46, 2.47], "species Hf": [2.8]}, "height_over_the_clean_face's_outermost_heavy_atom_ang": 0.3, "binding_energy_eV": {"r²SCAN": 33.42, "HSE06": 33.51, "PBEsol": 33.5}, "shifts": [{"from": "the substrate's own line", "eV": {"r²SCAN": -0.34, "HSE06": -0.31, "PBEsol": -0.31}, "initial-state_part_in_r²SCAN_eV": -0.38, "final-state_part_in_r²SCAN_eV": 0.04}], "in_r²SCAN": {"bader_charge_without_and_with_the_hole_e": [-0.3, -0.55], "correction_for_the_hole's_images_already_included_eV": 2.46}}], "agreement_of_the_functionals": {"shifts_whose_sign_they_agree_on": 2, "shifts_whose_sign_they_disagree_on": 0, "other_shifts_within_0.1_eV_of_zero_in_one_or_more": 2, "their_mean_span": "0.05 eV, or 34% of the shifts' mean size"}, "clean_face's_top_atoms'_binding_energies_in_r²SCAN_eV": ["Ge bonded to H and 3 Ge, 0.0 Å deep: 33.93", "Ge bonded to 4 Ge, 0.8 Å deep: 33.84"], "structure": {"about": "In Å, with z along the outward normal. The atoms with lines are numbered, and the rest of the species and the slab's nearest atoms follow.", "cell_ang": [[12.0, 0.0, 0.0], [-6.0, 10.392, 0.0], [0.0, 0.0, 25.0]], "atoms": ["Hf1 0.00 0.00 0.00", "N2 1.01 1.62 0.61", "C3 2.13 -2.07 1.26", "Ge4 0.01 -0.01 -2.80", "N 0.90 -1.68 0.62", "C 0.00 -2.81 0.45", "H 2.68 -2.81 0.65", "H 2.78 -1.21 1.41", "H 1.95 -2.53 2.24", "H -0.92 -2.50 -0.08", "H -0.31 -3.24 1.41", "H 0.45 -3.60 -0.16", "C 2.44 1.39 0.44", "C 0.74 2.88 1.27", "H 2.62 0.45 -0.10", "H 2.97 1.33 1.40", "H 2.90 2.18 -0.16", "H -0.33 3.02 1.42", "H 1.23 2.93 2.25", "H 1.12 3.72 0.67", "C -2.42 1.42 0.43", "N -1.91 0.07 0.61", "C -2.88 -0.79 1.25", "H -1.69 2.05 -0.10", "H -3.33 1.43 -0.18", "H -2.64 1.90 1.39", "H -2.48 -1.79 1.39", "H -3.16 -0.40 2.24", "H -3.80 -0.87 0.65", "H -1.97 3.58 -1.58", "H -2.10 -3.53 -1.57", "H 4.12 -0.08 -1.57", "H 1.98 3.55 -1.57", "H -4.04 -0.08 -1.57", "H 2.10 -3.49 -1.57", "Ge 0.00 -2.25 -3.81", "Ge 1.96 1.11 -3.81", "Ge -1.93 1.12 -3.82", "Ge -3.98 -0.01 -3.11", "Ge 2.00 3.45 -3.11", "Ge -1.99 3.47 -3.12", "Ge 2.01 -3.46 -3.11", "Ge 4.02 -0.01 -3.11", "Ge -2.00 -3.48 -3.12"]}, "run_times": ["the ground state of a slab in VASP, in PBEsol and then r²SCAN, with its answer to a field (99 atoms): 1,503 s on 16 vCPUs (Intel Xeon).", "the ground state of a slab in VASP, in PBEsol and then r²SCAN and then HSE06 (99 atoms): 3,310 s on 16 vCPUs (Intel Xeon).", "a core hole of a slab in VASP, in PBEsol and then r²SCAN, 4 runs (99 atoms): 585 to 1,005 s each on 16 vCPUs (AMD EPYC, Intel Xeon).", "a core hole of a slab in VASP, in PBEsol and then r²SCAN and then HSE06, 4 runs (99 atoms): 2,650 to 2,912 s each on 16 vCPUs (AMD EPYC, Intel Xeon)."]}